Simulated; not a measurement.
{"property": "core-level binding energies and their shifts (XPS)", "surface": "bare Ta(110)", "species": "What this step leaves on the surface.", "step": "Dissociative adsorption, on bare Ta(110): N₂H₄ dissociates at a bond to H", "equation": "N₂H₄ → NHNH₂* + H*", "notation": "A star marks what is bound to the surface.", "molecules": ["N₂H₄, hydrazine"], "structure_from": "r²SCAN+rVV10 in our DFT code relaxed it, after a search with a learned potential. In that functional the step's energy is -3.92 eV, where a negative one is downhill. That doesn't show that the step occurs, and the product may have lower forms.", "series": ["Core levels after a step on several surfaces: N₂H₄ dissociates at a bond to H, changing the surface", "Core levels after a step on bare Ta(110): HY dissociates at a bond to H, changing the molecule HY"], "slab": "The slab was cut from the bulk crystal, with 4 atomic layers. The lowest 2 are held at the bulk's places. Here its cell has 64 Ta, 2 N and 4 H in all, on 1.23 nm², which makes 0.81 of the added species per nm².", "definition": "A binding energy is the energy that takes one electron out of that atom's core shell, with the other electrons relaxed and the nuclei held, as in the main line of an X-ray photoelectron spectrum (XPS). It counts from the Fermi level. For a shift from a gas, the clean face's work function is added. A shift is this line less the other, so that a positive one is a higher binding energy. Its initial-state part is the change in the depth of the shell's Kohn–Sham level without a hole, and its final-state part is the rest, which is negative where the hole is better screened. Satellites, multiplets and vibrations are left out.", "method": "Plane-wave PAW DFT in VASP 6.6.1, in r²SCAN, RPBE and PBEsol, all on that one structure, with a cutoff of 450 eV, real-space projectors, Gaussian smearing of 0.15 eV, a shifted 3×3 mesh, and the Coulomb kernel cut off across the vacuum. The PAW files are Ta_pv, N_GW and H. Each energy is the difference of two self-consistent total energies, with and without the hole (ΔSCF). The hole is spherical and has no spin, and the rest of the core is frozen. The runs have no spin. The electron goes to the Fermi level. Our own classical correction, for a charge and its mirror image with the calculated dipole, takes out the repulsion of the hole's periodic images. Charges are Bader's, from critic2, and count the hole's own. They're only a rough guide to a shift, since a hole makes its atom's basin swell, and the border between two atoms of one element moves easily. So a species' gain of Bader electrons overstates what the hole draws from the slab, most of all where its atom is bonded to the surface. A bond here is a distance within about 0.4 Å of the sum of two covalent radii.", "scale": "The calculation gives only differences, so each functional is made to match one measured line of each element, which no shift depends on: N 1s at 405.52 eV in NH3 gas (as given by Jana and Herbert, 2023); Ta 4f7/2 at 21.6 eV from the Fermi level in tantalum (as given by the X-Ray Data Booklet).", "known_errors": "Our lab check was on faces of metals, clean and with atoms or small molecules. r²SCAN missed 19 measured shifts of the substrate's own top atoms by 0.07 eV on average, or 20% of their mean size (RPBE by 0.06 eV and PBEsol by 0.06 eV), and by 0.1 at most, and had the right sign in 15 of the 15 of 0.2 eV or more. It missed 34 binding energies by 0.20 eV on average, or 0.05% (RPBE by 0.26 eV and PBEsol by 0.27 eV), and by 0.7 at most. In a change of those from one species or surface to another it missed by 0.29 eV, or 23% of the changes' mean size. That met our own marks. On the molecules by which we chose the PAW files, r²SCAN's shifts differed on average from those of all-electron PySCF, whose whole core relaxes, by 0.04 eV for N (1%; 8 molecules; 0.02 eV in the final-state part alone) and 0.19 eV for Ta (6%; 3 molecules; 0.07 eV in the final-state part alone). In tests on Al, Cu or Ru, a line moved by 0.02 eV on average and 0.07 at most with the holes twice as far apart, at the same coverage (6 holes, in PBEsol); by 0.01 eV on average and 0.02 at most with a finer k-mesh (6 holes, in PBEsol); by 0.04 eV on average and 0.14 at most with a cutoff of 600 eV and exact projectors (6 holes, in r²SCAN). At the top of a tall species the holes' distance moved one by 0.11 eV. No thicker slab of a metal was tested. No shift of a surface species from a free molecule was checked against measurements, and such a one also has the error of the face's vacuum level. The lines are for this coverage, and include the field of the species in the other cells. In three PBEsol tests outside metals, a quarter of the coverage moved a line by 0.14 to 0.37 eV, or 14 to 27% of the species' change to the vacuum level. A line also depends on its structure: bonds 0.02 Å shorter moved one molecule's Hf 4f by 0.22 eV.", "substrate": {"about": "Its own lines are of a hole in a supercell of 64 atoms of the bulk crystal, at the slab's calculated lattice. The scales' crystals have lattices of their own, so even a pure metal's line can differ a little from the one that sets its scale.", "binding_energy_eV": {"Ta 4f7/2": {"r²SCAN": 21.57, "RPBE": 21.57, "PBEsol": 21.57}}, "clean_face's_work_function_eV": {"r²SCAN": 4.89, "RPBE": 4.66, "PBEsol": 4.88}, "work_function_with_the_species_in_r²SCAN_eV": 4.11}, "lines": [{"line": "N 1s", "atom": "N1", "which_is": "N in H3N2, bonded to H and N, and to 2 Ta of the surface", "atoms_like_it_with_itself": 1, "bond_lengths_ang": {"H": [1.02], "N": [1.47], "surface Ta": [2.2, 2.22]}, "height_over_the_clean_face's_outermost_heavy_atom_ang": 1.7, "binding_energy_eV": {"r²SCAN": 399.22, "RPBE": 399.23, "PBEsol": 399.34}, "shifts": [{"from": "free N2H4's N bonded to 2 H and N", "eV": {"r²SCAN": -1.85, "RPBE": -2.04, "PBEsol": -1.78}, "initial-state_part_in_r²SCAN_eV": 2.1, "final-state_part_in_r²SCAN_eV": -3.95}], "in_r²SCAN": {"bader_charge_without_and_with_the_hole_e": [-1.0, -0.99], "species'_gain_of_bader_electrons_with_the_hole": 0.55, "correction_for_the_hole's_images_already_included_eV": 0.0}}, {"line": "N 1s", "atom": "N2", "which_is": "N in H3N2, bonded to 2 H and N, and to Ta of the surface", "atoms_like_it_with_itself": 1, "bond_lengths_ang": {"H": [1.02, 1.02], "N": [1.47], "surface Ta": [2.27]}, "height_over_the_clean_face's_outermost_heavy_atom_ang": 2.1, "binding_energy_eV": {"r²SCAN": 400.5, "RPBE": 400.46, "PBEsol": 400.5}, "shifts": [{"from": "free N2H4's N bonded to 2 H and N", "eV": {"r²SCAN": -0.57, "RPBE": -0.81, "PBEsol": -0.62}, "initial-state_part_in_r²SCAN_eV": 3.17, "final-state_part_in_r²SCAN_eV": -3.74}], "in_r²SCAN": {"bader_charge_without_and_with_the_hole_e": [-0.92, -1.06], "species'_gain_of_bader_electrons_with_the_hole": 0.61, "correction_for_the_hole's_images_already_included_eV": 0.0}}, {"line": "Ta 4f7/2", "atom": "Ta3", "which_is": "surface Ta bonded to H and 10 Ta, and to N of the species", "atoms_like_it_with_itself": 1, "bond_lengths_ang": {"H": [2.01], "Ta": "2.82 to 3.45", "species N": [2.22]}, "height_over_the_clean_face's_outermost_heavy_atom_ang": 0.1, "binding_energy_eV": {"r²SCAN": 22.13, "RPBE": 22.1, "PBEsol": 22.08}, "shifts": [{"from": "the substrate's own line", "eV": {"r²SCAN": 0.57, "RPBE": 0.53, "PBEsol": 0.52}, "initial-state_part_in_r²SCAN_eV": 0.62, "final-state_part_in_r²SCAN_eV": -0.05}], "in_r²SCAN": {"bader_charge_without_and_with_the_hole_e": [0.43, -0.28], "correction_for_the_hole's_images_already_included_eV": 0.0}}, {"line": "Ta 4f7/2", "atom": "Ta4", "which_is": "surface Ta bonded to H and 10 Ta", "atoms_like_it_with_itself": 2, "bond_lengths_ang": {"H": [2.08], "Ta": "2.79 to 3.29"}, "height_over_the_clean_face's_outermost_heavy_atom_ang": 0.0, "binding_energy_eV": {"r²SCAN": 22.01, "RPBE": 21.98, "PBEsol": 21.98}, "shifts": [{"from": "the substrate's own line", "eV": {"r²SCAN": 0.45, "RPBE": 0.42, "PBEsol": 0.42}, "initial-state_part_in_r²SCAN_eV": 0.56, "final-state_part_in_r²SCAN_eV": -0.11}], "in_r²SCAN": {"bader_charge_without_and_with_the_hole_e": [0.04, -0.64], "range_of_the_like_atoms'_initial-state_shifts_from_this_one_eV": [0.0, 0.06], "correction_for_the_hole's_images_already_included_eV": 0.0}}, {"line": "Ta 4f7/2", "atom": "Ta5", "which_is": "surface Ta bonded to 10 Ta, and to N of the species", "atoms_like_it_with_itself": 2, "bond_lengths_ang": {"Ta": "2.81 to 3.32", "species N": [2.2]}, "height_over_the_clean_face's_outermost_heavy_atom_ang": 0.1, "binding_energy_eV": {"r²SCAN": 22.03, "RPBE": 21.99, "PBEsol": 21.98}, "shifts": [{"from": "the substrate's own line", "eV": {"r²SCAN": 0.46, "RPBE": 0.42, "PBEsol": 0.42}, "initial-state_part_in_r²SCAN_eV": 0.56, "final-state_part_in_r²SCAN_eV": -0.1}], "in_r²SCAN": {"bader_charge_without_and_with_the_hole_e": [0.26, -0.46], "range_of_the_like_atoms'_initial-state_shifts_from_this_one_eV": [0.0, 0.15], "correction_for_the_hole's_images_already_included_eV": 0.0}}], "agreement_of_the_functionals": {"shifts_whose_sign_they_agree_on": 5, "shifts_whose_sign_they_disagree_on": 0, "their_mean_span": "0.12 eV, or 16% of the shifts' mean size"}, "clean_face's_top_atoms'_binding_energies_in_r²SCAN_eV": ["Ta bonded to 10 Ta, 0.0 Å deep: 21.91", "Ta bonded to 14 Ta, 2.2 Å deep: 21.58"], "structure": {"about": "In Å, with z along the outward normal. The atoms with lines are numbered, and the rest of the species and the slab's nearest atoms follow.", "cell_ang": [[11.41, 0.0, 0.0], [-3.803, 10.757, 0.0], [0.0, 0.0, 20.0]], "atoms": ["N1 0.00 0.00 0.00", "N2 1.32 0.46 0.44", "Ta3 0.05 -1.54 -1.60", "Ta4 -2.71 6.56 -1.62", "Ta5 -0.90 1.21 -1.61", "H -0.58 -0.19 0.82", "H 1.82 -0.29 0.92", "H 1.22 1.25 1.08", "H 1.51 -2.45 -0.57", "Ta 2.09 1.24 -1.54", "Ta -1.79 7.89 -3.89", "Ta -3.71 1.22 -1.66", "Ta 1.06 -0.16 -3.83", "Ta -0.84 -2.86 -3.92", "Ta -1.80 -0.17 -3.90", "Ta -1.82 3.89 -1.65", "Ta 0.11 2.52 -3.91", "Ta -3.68 5.21 -3.91", "Ta -5.57 6.57 -1.67", "Ta -2.82 -1.50 -1.67", "Ta 0.19 6.51 -1.66", "Ta 3.02 -1.60 -1.67", "Ta -2.74 2.53 -3.90", "Ta -0.83 5.21 -3.89", "Ta 1.06 3.84 -1.69", "Ta -4.64 3.90 -1.66"]}, "run_times": ["the ground state of a slab in VASP, in PBEsol and then RPBE and then r²SCAN (70 atoms): 1,442 s on 16 vCPUs (Intel Xeon).", "a core hole of a slab in VASP, in PBEsol and then RPBE and then r²SCAN, 5 runs (70 atoms): 1,809 to 2,600 s each on 16 vCPUs (AMD EPYC, Intel Xeon)."]}